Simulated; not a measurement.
{"formula": "Y4COS2", "space_group": "P2/m", "property": "orbital make-up of the electronic states", "method": {"name": "r²SCAN, with Löwdin's projections of the states", "program": "our DFT code", "known_error": "In our tests on 61 crystals, our DFT code and VASP agreed within 0.05 eV on a centre and 1 point on a share nine times in ten, but another choice of orbitals often changes a share by 10 to 60% of itself, and typically moves a centre by 0.1 eV, or by 0.3 for an early metal's d and 0.7 for a metal's p."}, "notes": ["Our DFT code projects the states on free atoms' orbitals, made orthogonal by Löwdin's method, and our own script averages over energy, so counts and shares are approximate.", "A shell's centre is the mean energy of the middle 80% of its filled states, over all its element's atoms, and its marks are the means around their 10% and 90% points. Its count includes its share of the bonds, so a formally empty shell has one too.", "What a shell has below the lowest energy that is counted, as in the 2s bands of N, O and F, is left out, so its count can be short.", "Energies are from the Fermi level, and states are counted down to −12 eV. A shell may have gaps between its marks, so its centre is a mean and needn't be a level. Weight in a distant band can pull a mark far out, and the centre too.", "Densities of states are of both spins, and are converged to about 5%, except beside narrow peaks and in dips. Those at the Fermi level are averaged over about 0.1 eV, so beside a steep edge they take in its tail.", "The rest of the states lies in shells that aren't named, such as most elements' outer s, or in no orbital, as between the atoms. Most metals' empty p shells aren't projected on, so their neighbours' counts and shares take in part of that weight.", "The d shell of Y is wide enough to take in part of the neighbours' states, so its weight in the filled states and at the Fermi level can be too high."], "structure": {"cell": {"a": 6.327, "b": 3.677, "c": 6.581, "beta": 108.7}, "sites": [["Y", "2m", 0.2538, 0, 0.785], ["Y", "2n", 0.2334, 0.5, 0.2128], ["C", "1a", 0, 0, 0], ["O", "1e", 0.5, 0.5, 0], ["S", "1f", 0, 0.5, 0.5], ["S", "1g", 0.5, 0, 0.5]], "relaxed_in": "r²SCAN", "starting_structure": "a calculated one from the Alexandria database"}, "values": {"filled_shells": {"Y 4d": {"electrons_per_atom": 1.8, "centre_eV": -3.54, "lower_mark_eV": -7.2, "upper_mark_eV": -0.4}, "C 2p": {"electrons_per_atom": 3.4, "centre_eV": -2.48, "lower_mark_eV": -3.1, "upper_mark_eV": -2.1}, "O 2p": {"electrons_per_atom": 4.9, "centre_eV": -5.85, "lower_mark_eV": -6.5, "upper_mark_eV": -5.0}, "S 3p": {"electrons_per_atom": 4.7, "centre_eV": -5.08, "lower_mark_eV": -6.3, "upper_mark_eV": -3.8}}, "states_at_the_fermi_level_per_eV_per_atom": 0.31, "mean_states_per_eV_per_atom_in_ranges_from_the_fermi_level": {"−1.5 to 0 eV": 0.17, "−0.3 to 0 eV": 0.32, "0 to 0.3 eV": 0.28, "0 to 1.5 eV": 0.35}, "shares_at_the_fermi_level_percent": {"Y 4d": 84, "S 3p": 5, "C 2p": 4, "O 2p": 2, "the rest": 5}, "states_at_the_fermi_level_per_eV_per_atom_of_its_element": {"Y 4d": 0.53, "C 2p": 0.09, "O 2p": 0.058, "S 3p": 0.067}}, "ground_state": {"method": "r²SCAN", "program": "our DFT code", "energy_above_hull_meV_per_atom": 70, "magnetic_order": "none"}, "notes_on_the_results": {"notes": ["Within 1.5 eV of the Fermi level the density of states, per eV and atom and averaged over about 0.1 eV, is highest (0.56) at the upper end of that range. Within 1.5 eV of the Fermi level it is lowest (0.021) at the lower end of that range."]}, "run_times": {"this_property": ["Our DFT code, r²SCAN single point with density of states (8 atoms, 360 k-points, 2,178-point k-mesh for the density of states): 24 s on 16 vCPUs (AMD EPYC)."]}}